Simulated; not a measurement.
{"material": "Al on InAs(110)", "family": "semiconductors under one contact", "design": {"semiconductor": "InAs", "face": "(110)", "contact": "Al"}, "name": "Al on InAs(110)", "semiconductor": "InAs", "semiconductor_face": "(110)", "contact": "Al", "contact_structure": "fcc", "contact_space_group": "Fm-3m", "spin": "none, so any magnetic order is left out", "terminating_element": null, "segregated_element": null, "method": "Periodic cells of alternating semiconductor and contact, each with two interfaces and its own orientation of the contact, which takes the strain. The learned potential PET-MAD chose each cell's endings and arrangement. Our DFT code then relaxed all but the semiconductor's middle in r²SCAN (PAW, 480 eV). A barrier joins r²SCAN's Fermi level to the bulk's HSE06 band edges through the electrostatic potential in that middle, with spin–orbit coupling in the valence edge. It and the interface energy are means of the cell's two interfaces. The interface energy is against the bulk semiconductor and the strained contact, whose strain energy is the learned potential's, at the chemical potentials given, which are in the middle of any range that is left free, and against the pure element for any added atoms. That with no reservoir has each cell at the potentials that favour it least, of those that the two crystals allow. A relaxation has settled once its forces are under 0.12 eV/Å and the next step promises under 0.03 eV, or once they are under 0.35 eV/Å and two steps have gained under 0.03 eV.", "check_against_measurements": {"summary": "The calculated electron barriers were compared with 84 published values, for cleanly laid metals and a few silicides on 16 semiconductors, and their difference between two semiconductors under one contact was 0.42 eV off (root mean square), or 0.38 eV without two partly finished cases. Diamond, SiC, GaN and ZnO were then set aside, as their barriers had been 0.6 to 1.2 eV off in separate checks of changing the contact, and on the other eleven it was 0.30 eV off, against 0.58 eV for predicting none, with barriers that were 0.16 eV too low on average, and nearly 0.4 eV on ZnS, ZnTe and CdTe. The difference between two contacts on one III–V crystal was worse than predicting none, and so was that between two nitrides or other such compounds on Si or Ge. On Ge, counting a later comparison, six of the seven contacts that were calculated under 0.35 eV measure 0.49 to 0.60. The ordered alloys, InAs, GaSb, AlSb, AlP, BP, BAs, BeTe, CdSe, the polar faces of CdS, compound contacts on any of these but Si and Ge, hole barriers, interface energies and the effect of changing the face are unchecked.", "properties": {"electron barrier": {"bar": "missed, with an error in a change of 0.42 eV, against a bar of 0.40 and 1.50 for predicting no change, once two partly finished cases are counted", "least_change_taken_as_resolved": "0.45 eV"}}, "failed": {"a barrier's change between two contacts on one III–V crystal": "an error in a change of 0.22 eV, against a bar of 0.40 and 0.17 for predicting no change", "a barrier's change between two nitrides or other such compounds on Si or Ge": "an error in a change of 0.36 eV, against a bar of 0.40 and 0.26 for predicting no change"}}, "notes": ["arsenic's chemical potential is against its layers as r²SCAN relaxed them, which lie much further apart than in grey arsenic", "every interface is clean and at 0 K; the search lets the outer 3 to 4 Å of each crystal mix, which for a reactive metal can take up most or all of the contact, as that may be only 11 Å thick", "the search is short and can miss the lowest arrangement, and the barriers have no image lowering or band bending", "the k-mesh is shifted to leave out the zone's centre, so states at a band's very edge aren't sampled; a negative barrier means that the Fermi level lies in the band, and its size is rough", "VASP supplied the band edges' small steps from the k-mesh to the true extrema, and the spin–orbit shift"], "caution": "Some of these results are doubtful; see the notes after them.", "electron_barrier_eV": -0.49, "hole_barrier_eV": 0.74, "hse06_band_gap_eV": 0.25, "interface_energy_J_per_m2": 0.65, "interface_energy_with_no_reservoir_J_per_m2": 0.87, "values_are": "means over the cells", "cells_without_a_result": 0, "barrier_standard_error_eV": 0.07, "barrier_standard_error_is": "from the 0.14 eV by which such a contact's cells usually scatter", "chemical_potentials_against_the_elements_eV": {"In": -0.39, "As": -0.39, "Al": 0.0}, "cells": [{"contact_face": "(111)", "contact_strains_percent": [5.4, -1.1], "area_angstrom2": 79.1, "formula": "Al68As36In30", "electron_barrier_eV": -0.51, "hole_barrier_eV": 0.76, "interface_energy_J_per_m2": 0.62, "k_mesh": [4, 4, 1], "largest_force_eV_per_angstrom": 0.058, "relaxation_settled": true, "thickest_mixed_layer_angstrom": 0.4, "contact_atoms": 68, "contact_atoms_over_3.6_angstrom_from_the_semiconductors": 48, "structure_from_the_learned_potential": {"lattice_angstrom": [[4.319, 6.108, 0.0], [-8.638, 6.108, 0.0], [-2.786, 5.304, 38.849]], "species": ["Al", "Al", "Al", "Al", "Al", "Al", "Al", "Al", "Al", "Al", "Al", "Al", "Al", "Al", "Al", "Al", "Al", "Al", "Al", "Al", "Al", "As", "Al", "As", "As", "Al", "As", "As", "In", "In", "In", "As", "In", "As", "In", "As", "As", "In", "In", "As", "In", "As", "In", "As", "In", "As", "In", "As", "In", "As", "In", "As", "In", "As", "In", "As", "In", "As", "In", "As", "In", "As", "In", "As", "In", "As", "In", "As", "In", "As", "In", "As", "In", "As", "As", "In", "In", "In", "As", "As", "In", "In", "As", "In", "As", "As", "As", "Al", "As", "Al", "Al", "As", "Al", "Al", "Al", "Al", "Al", "Al", "Al", "Al", "Al", "Al", "Al", "Al", "Al", "Al", "Al", "Al", "Al", "Al", "Al", "Al", "Al", "Al", "Al", "Al", "Al", "Al", "Al", "Al", "Al", "Al", "Al", "Al", "Al", "Al", "Al", "Al", "Al", "Al", "Al", "Al", "Al", "Al"], "cartesian_positions_angstrom": [[-0.094, 0.514, -16.026], [-4.119, 4.955, -15.982], [-2.563, 10.526, -15.998], [0.641, 3.331, -15.952], [-5.264, 10.025, -15.978], [-1.269, 5.539, -15.928], [1.451, 6.111, -15.879], [-2.116, 2.72, -15.867], [-6.023, 7.221, -15.872], [-0.549, 8.245, -15.83], [-3.301, 7.746, -15.819], [-2.853, 5.875, -13.771], [-5.737, 5.419, -13.737], [-0.854, 3.873, -13.716], [1.838, 4.489, -13.713], [1.013, 1.575, -13.69], [2.806, 7.06, -13.647], [-4.899, 8.62, -13.636], [-2.221, 8.957, -13.591], [-3.745, 3.309, -13.588], [-4.111, 11.123, -12.671], [1.337, 7.774, -11.842], [-0.154, 5.767, -11.819], [-2.201, 7.26, -11.657], [-6.161, 7.635, -11.671], [-4.358, 5.961, -11.486], [-4.261, 10.848, -10.038], [-0.03, 4.517, -9.719], [-2.189, 2.985, -9.65], [2.264, 3.205, -9.638], [-2.262, 9.17, -9.642], [-4.356, 4.504, -9.573], [-4.268, 12.19, -7.635], [-6.47, 7.678, -7.57], [-0.022, 6.08, -7.552], [2.17, 7.554, -7.543], [-2.175, 7.611, -7.538], [-4.349, 6.14, -7.486], [-2.16, 9.162, -5.399], [-4.319, 4.581, -5.399], [-6.478, 9.162, -5.399], [-4.319, 10.689, -5.399], [-2.16, 3.054, -5.399], [0.0, 4.581, -5.399], [-4.319, 6.108, -3.239], [-2.16, 7.635, -3.239], [-8.638, 6.108, -3.239], [-6.478, 7.635, -3.239], [0.0, 6.108, -3.239], [-2.16, 1.527, -3.239], [-2.16, 9.162, -1.08], [-4.319, 4.581, -1.08], [-6.478, 9.162, -1.08], [-4.319, 10.689, -1.08], [-2.16, 3.054, -1.08], [0.0, 4.581, -1.08], [-4.319, 6.108, 1.08], [-2.16, 7.635, 1.08], [-8.638, 6.108, 1.08], [-6.478, 7.635, 1.08], [0.0, 6.108, 1.08], [-2.16, 1.527, 1.08], [-2.16, 9.162, 3.239], [-4.319, 4.581, 3.239], [-6.478, 9.162, 3.239], [-4.319, 10.689, 3.239], [-2.16, 3.054, 3.239], [0.0, 4.581, 3.239], [-4.319, 6.108, 5.399], [-2.16, 7.635, 5.399], [-8.638, 6.108, 5.399], [-6.478, 7.635, 5.399], [0.0, 6.108, 5.399], [-2.16, 1.527, 5.399], [-4.33, 4.554, 7.533], [-2.148, 3.062, 7.529], [-2.174, 9.148, 7.552], [-6.482, 9.169, 7.554], [0.004, 4.595, 7.576], [-4.315, 10.69, 7.58], [-4.383, 6.116, 9.643], [0.01, 6.178, 9.69], [-2.093, 1.526, 9.714], [-4.288, 12.154, 9.773], [-2.22, 7.617, 9.765], [-6.5, 7.68, 9.787], [-4.455, 4.224, 11.512], [-2.218, 3.072, 11.595], [0.074, 4.431, 11.781], [-2.241, 8.972, 11.814], [-6.285, 9.0, 11.857], [-4.281, 10.537, 11.932], [1.282, 5.65, 13.849], [4.111, 6.078, 13.862], [-4.191, 4.834, 13.861], [-5.987, 7.042, 13.864], [-3.221, 7.403, 13.871], [-1.453, 5.102, 13.899], [-0.558, 7.86, 13.888], [0.558, 2.685, 13.897], [-2.124, 2.106, 13.954], [1.788, 4.02, 16.008], [-5.744, 5.168, 16.035], [-3.73, 2.99, 16.055], [-0.976, 3.476, 16.096], [-4.13, 10.702, 16.115], [-2.129, 8.547, 16.098], [-4.858, 8.025, 16.108], [-0.193, 6.231, 16.129], [-7.589, 7.334, 16.145], [-2.949, 5.732, 16.205], [2.578, 6.773, 16.212], [-2.524, 4.079, 18.401], [0.967, 7.44, 18.373], [0.242, 4.624, 18.363], [-4.544, 6.333, 18.353], [-0.958, 9.665, 18.37], [-1.771, 6.906, 18.372], [-6.475, 8.529, 18.381], [-7.266, 5.742, 18.388], [-3.713, 9.096, 18.413], [-0.582, 1.869, 18.394], [2.963, 5.156, 18.42], [-4.122, 4.717, 20.621], [-0.572, 8.015, 20.662], [-1.334, 5.252, 20.611], [-6.082, 6.915, 20.666], [-2.52, 10.237, 20.66], [-3.334, 7.468, 20.64], [0.604, 2.976, 20.68], [-0.194, 0.237, 20.669], [-5.274, 9.662, 20.69], [-2.144, 2.414, 20.64], [1.383, 5.796, 20.667]]}, "structure_relaxed_in_r2scan": {"lattice_angstrom": [[4.319, 6.108, 0.0], [-8.638, 6.108, 0.0], [-2.684, 5.355, 38.778]], "species": ["Al", "Al", "Al", "Al", "Al", "Al", "Al", "Al", "Al", "Al", "Al", "Al", "Al", "Al", "Al", "Al", "Al", "Al", "Al", "Al", "Al", "As", "Al", "As", "As", "Al", "As", "As", "In", "In", "In", "As", "In", "As", "In", "As", "As", "In", "In", "As", "In", "As", "In", "As", "In", "As", "In", "As", "In", "As", "In", "As", "In", "As", "In", "As", "In", "As", "In", "As", "In", "As", "In", "As", "In", "As", "In", "As", "In", "As", "In", "As", "In", "As", "As", "In", "In", "In", "As", "As", "In", "In", "As", "In", "As", "As", "As", "Al", "As", "Al", "Al", "As", "Al", "Al", "Al", "Al", "Al", "Al", "Al", "Al", "Al", "Al", "Al", "Al", "Al", "Al", "Al", "Al", "Al", "Al", "Al", "Al", "Al", "Al", "Al", "Al", "Al", "Al", "Al", "Al", "Al", "Al", "Al", "Al", "Al", "Al", "Al", "Al", "Al", "Al", "Al", "Al", "Al", "Al"], "cartesian_positions_angstrom": [[-0.112, 0.502, -15.963], [-4.132, 4.911, -15.934], [-2.563, 10.52, -15.962], [0.631, 3.328, -15.931], [-5.267, 9.986, -15.967], [-1.294, 5.509, -15.918], [1.416, 6.107, -15.842], [-2.126, 2.697, -15.85], [-6.04, 7.195, -15.867], [-0.576, 8.202, -15.8], [-3.319, 7.707, -15.814], [-2.847, 5.867, -13.742], [-5.694, 5.456, -13.725], [-0.858, 3.864, -13.655], [1.832, 4.492, -13.7], [1.024, 1.644, -13.663], [2.837, 7.086, -13.643], [-4.906, 8.584, -13.626], [-2.232, 8.973, -13.596], [-3.745, 3.283, -13.583], [-4.082, 11.103, -12.79], [1.357, 7.756, -11.846], [-0.175, 5.787, -11.842], [-2.177, 7.312, -11.632], [-6.161, 7.603, -11.653], [-4.309, 6.0, -11.474], [-4.255, 10.886, -10.074], [-0.027, 4.522, -9.736], [-2.181, 2.978, -9.664], [2.283, 3.217, -9.656], [-2.262, 9.203, -9.653], [-4.338, 4.518, -9.574], [-4.269, 12.18, -7.669], [-6.474, 7.687, -7.562], [-0.028, 6.075, -7.584], [2.168, 7.559, -7.529], [-2.17, 7.634, -7.533], [-4.342, 6.148, -7.507], [-2.16, 9.162, -5.399], [-4.319, 4.581, -5.399], [-6.478, 9.162, -5.399], [-4.319, 10.689, -5.399], [-2.16, 3.054, -5.399], [0.0, 4.581, -5.399], [-4.319, 6.108, -3.239], [-2.16, 7.635, -3.239], [-8.638, 6.108, -3.239], [-6.478, 7.635, -3.239], [0.0, 6.108, -3.239], [-2.16, 1.527, -3.239], [-2.16, 9.162, -1.08], [-4.319, 4.581, -1.08], [-6.478, 9.162, -1.08], [-4.319, 10.689, -1.08], [-2.16, 3.054, -1.08], [0.0, 4.581, -1.08], [-4.319, 6.108, 1.08], [-2.16, 7.635, 1.08], [-8.638, 6.108, 1.08], [-6.478, 7.635, 1.08], [0.0, 6.108, 1.08], [-2.16, 1.527, 1.08], [-2.16, 9.162, 3.239], [-4.319, 4.581, 3.239], [-6.478, 9.162, 3.239], [-4.319, 10.689, 3.239], [-2.16, 3.054, 3.239], [0.0, 4.581, 3.239], [-4.319, 6.108, 5.399], [-2.16, 7.635, 5.399], [-8.638, 6.108, 5.399], [-6.478, 7.635, 5.399], [0.0, 6.108, 5.399], [-2.16, 1.527, 5.399], [-4.335, 4.557, 7.52], [-2.15, 3.058, 7.553], [-2.178, 9.139, 7.578], [-6.479, 9.169, 7.574], [0.002, 4.607, 7.572], [-4.315, 10.703, 7.574], [-4.397, 6.101, 9.658], [0.006, 6.183, 9.717], [-2.104, 1.547, 9.732], [-4.296, 12.161, 9.8], [-2.235, 7.61, 9.761], [-6.5, 7.688, 9.784], [-4.493, 4.199, 11.497], [-2.252, 3.092, 11.636], [0.099, 4.414, 11.799], [-2.269, 8.973, 11.817], [-6.29, 9.011, 11.868], [-4.283, 10.553, 11.94], [1.245, 5.644, 13.866], [4.088, 6.094, 13.868], [-4.205, 4.81, 13.843], [-5.986, 7.024, 13.848], [-3.23, 7.388, 13.862], [-1.486, 5.049, 13.938], [-0.574, 7.795, 13.907], [0.543, 2.686, 13.922], [-2.151, 2.12, 13.97], [1.81, 3.978, 16.015], [-5.752, 5.167, 16.037], [-3.768, 3.006, 16.046], [-0.985, 3.451, 16.131], [-4.146, 10.676, 16.116], [-2.18, 8.561, 16.078], [-4.891, 8.009, 16.111], [-0.231, 6.211, 16.153], [-7.606, 7.306, 16.143], [-3.0, 5.76, 16.196], [2.564, 6.762, 16.201], [-2.52, 4.084, 18.38], [0.986, 7.438, 18.377], [0.251, 4.586, 18.365], [-4.542, 6.363, 18.37], [-0.957, 9.684, 18.321], [-1.774, 6.901, 18.364], [-6.455, 8.515, 18.368], [-7.243, 5.759, 18.364], [-3.704, 9.102, 18.387], [-0.544, 1.831, 18.388], [2.968, 5.16, 18.414], [-4.108, 4.749, 20.603], [-0.549, 8.029, 20.629], [-1.312, 5.266, 20.585], [-6.058, 6.926, 20.65], [-2.498, 10.244, 20.631], [-3.301, 7.498, 20.628], [0.656, 2.975, 20.663], [-0.154, 0.235, 20.661], [-5.24, 9.673, 20.668], [-2.096, 2.442, 20.612], [1.404, 5.783, 20.66]]}}, {"contact_face": "(100)", "contact_strains_percent": [2.6, -3.2], "area_angstrom2": 79.1, "formula": "Al66As38In33", "electron_barrier_eV": -0.61, "hole_barrier_eV": 0.86, "interface_energy_J_per_m2": 0.74, "rough_electron_barriers_at_the_semiconductors_upper_and_lower_faces_from_the_field_in_its_middle_eV": [-0.75, -0.48], "k_mesh": [4, 2, 1], "largest_force_eV_per_angstrom": 0.091, "relaxation_settled": true, "thickest_mixed_layer_angstrom": 1.9, "contact_atoms": 66, "contact_atoms_over_3.6_angstrom_from_the_semiconductors": 48, "structure_from_the_learned_potential": {"lattice_angstrom": [[0.0, 6.108, 0.0], [-12.957, 0.0, 0.0], [1.451, -1.636, 40.189]], "species": ["Al", "Al", "Al", "Al", "Al", "Al", "Al", "Al", "Al", "Al", "Al", "Al", "Al", "Al", "Al", "Al", "As", "In", "As", "As", "As", "In", "In", "As", "In", "In", "As", "As", "In", "As", "As", "As", "In", "In", "In", "In", "As", "In", "As", "In", "As", "In", "As", "In", "As", "In", "As", "In", "As", "In", "As", "In", "As", "In", "As", "In", "As", "In", "As", "In", "As", "In", "As", "In", "As", "In", "As", "In", "As", "In", "As", "In", "In", "In", "As", "As", "As", "In", "In", "As", "In", "As", "As", "Al", "As", "Al", "As", "As", "Al", "Al", "As", "Al", "Al", "Al", "Al", "Al", "Al", "Al", "Al", "Al", "Al", "Al", "Al", "Al", "Al", "Al", "Al", "Al", "Al", "Al", "Al", "Al", "Al", "Al", "Al", "Al", "Al", "Al", "Al", "Al", "Al", "Al", "Al", "Al", "Al", "Al", "Al", "Al", "Al", "Al", "Al", "Al", "Al", "Al", "Al", "Al", "Al"], "cartesian_positions_angstrom": [[-2.714, 3.458, -16.295], [-0.053, 4.68, -16.215], [-11.705, 2.036, -16.18], [-9.124, 3.22, -16.184], [-10.327, 5.771, -16.172], [-4.002, 5.906, -16.186], [-5.214, 2.178, -16.156], [-1.384, 1.078, -16.151], [-6.514, 4.623, -16.101], [-7.78, 0.876, -16.021], [-8.579, 4.88, -14.234], [-4.427, 4.098, -14.212], [-6.929, 2.69, -14.138], [-2.194, 5.669, -14.118], [-10.679, 3.043, -13.926], [-1.843, 2.738, -13.931], [-12.874, 4.366, -13.73], [-4.511, 5.902, -12.068], [-6.49, 1.589, -11.956], [-2.23, 1.376, -11.937], [-10.712, 1.62, -11.898], [-8.616, 6.098, -11.854], [-12.846, 0.086, -11.708], [-4.324, 4.596, -9.763], [-6.465, 3.059, -9.721], [-2.184, 3.055, -9.726], [0.01, 4.554, -9.67], [-8.61, 4.604, -9.695], [-10.755, 3.084, -9.675], [-2.164, 1.524, -7.582], [-6.466, 1.532, -7.577], [-10.794, 1.521, -7.564], [-4.322, 6.104, -7.553], [-0.003, 6.119, -7.521], [-8.624, 0.018, -7.524], [-10.797, 3.054, -5.399], [0.0, 4.581, -5.399], [-6.478, 3.054, -5.399], [-8.638, 4.581, -5.399], [-2.16, 3.054, -5.399], [-4.319, 4.581, -5.399], [-8.638, 0.0, -3.239], [-10.797, 1.527, -3.239], [-4.319, 0.0, -3.239], [-6.478, 1.527, -3.239], [0.0, 0.0, -3.239], [-2.16, 1.527, -3.239], [-6.478, 3.054, -1.08], [-8.638, 4.581, -1.08], [-2.16, 3.054, -1.08], [-4.319, 4.581, -1.08], [-10.797, 3.054, -1.08], [0.0, 4.581, -1.08], [-4.319, 0.0, 1.08], [-6.478, 1.527, 1.08], [0.0, 0.0, 1.08], [-2.16, 1.527, 1.08], [-8.638, 0.0, 1.08], [-10.797, 1.527, 1.08], [-2.16, 3.054, 3.239], [-4.319, 4.581, 3.239], [-10.797, 3.054, 3.239], [0.0, 4.581, 3.239], [-6.478, 3.054, 3.239], [-8.638, 4.581, 3.239], [0.0, 0.0, 5.399], [-2.16, 1.527, 5.399], [-8.638, 0.0, 5.399], [-10.797, 1.527, 5.399], [-4.319, 0.0, 5.399], [-6.478, 1.527, 5.399], [-2.191, 3.065, 7.522], [-10.798, 3.042, 7.543], [-6.487, 3.043, 7.55], [-0.004, 4.561, 7.561], [-8.647, 4.57, 7.572], [-4.343, 4.584, 7.578], [-12.966, 0.059, 9.634], [-8.647, 0.009, 9.693], [-2.21, 1.512, 9.704], [-4.374, 6.083, 9.743], [-6.504, 1.54, 9.782], [-10.793, 1.575, 9.794], [-2.255, 2.966, 11.65], [-0.076, 4.347, 11.698], [-10.789, 3.083, 11.751], [-4.365, 4.302, 11.759], [-8.603, 4.433, 11.857], [-6.444, 2.868, 11.845], [-0.193, -0.004, 13.499], [-2.179, 1.47, 13.656], [-11.033, 1.437, 13.764], [-8.631, 2.568, 13.773], [-8.512, 5.915, 13.958], [-6.118, 1.263, 13.988], [-4.525, 4.98, 14.111], [-0.399, 3.376, 14.146], [-5.141, 3.018, 15.899], [-6.495, 5.392, 15.919], [-3.806, 0.67, 15.866], [-2.533, 4.264, 15.884], [-8.972, 4.139, 15.984], [-11.526, 2.895, 16.013], [-12.827, 5.379, 16.037], [-10.168, 0.51, 16.075], [-1.194, 1.728, 16.099], [-7.646, 1.754, 16.149], [-9.607, 2.365, 18.066], [-8.306, 5.983, 18.049], [-7.004, 3.588, 17.996], [-12.192, 1.141, 18.036], [-10.89, 4.792, 17.969], [-3.144, 2.4, 17.918], [-1.881, 6.005, 17.953], [-0.532, 3.609, 18.015], [-5.705, 1.125, 17.992], [-4.45, 4.821, 17.939], [-10.259, 0.518, 20.021], [-8.968, 4.179, 20.046], [-7.663, 1.748, 20.027], [-12.853, 5.426, 20.011], [-11.558, 2.98, 20.026], [-3.784, 0.532, 19.977], [-2.499, 4.193, 19.974], [-1.207, 1.757, 19.996], [-6.361, 5.419, 20.023], [-5.076, 2.971, 19.99], [-10.923, 4.8, 22.015], [-9.595, 2.328, 22.069], [-8.302, 5.977, 22.031], [-0.568, 3.628, 22.022], [-12.182, 1.165, 22.02], [-4.454, 4.812, 22.033], [-3.165, 2.379, 21.982], [-1.832, 6.042, 21.989], [-7.004, 3.562, 22.027], [-5.709, 1.136, 22.064]]}, "structure_relaxed_in_r2scan": {"lattice_angstrom": [[0.0, 6.108, 0.0], [-12.957, 0.0, 0.0], [1.456, -1.601, 40.318]], "species": ["Al", "Al", "Al", "Al", "Al", "Al", "Al", "Al", "Al", "Al", "Al", "Al", "Al", "Al", "Al", "Al", "As", "In", "As", "As", "As", "In", "In", "As", "In", "In", "As", "As", "In", "As", "As", "As", "In", "In", "In", "In", "As", "In", "As", "In", "As", "In", "As", "In", "As", "In", "As", "In", "As", "In", "As", "In", "As", "In", "As", "In", "As", "In", "As", "In", "As", "In", "As", "In", "As", "In", "As", "In", "As", "In", "As", "In", "In", "In", "As", "As", "As", "In", "In", "As", "In", "As", "As", "Al", "As", "Al", "As", "As", "Al", "Al", "As", "Al", "Al", "Al", "Al", "Al", "Al", "Al", "Al", "Al", "Al", "Al", "Al", "Al", "Al", "Al", "Al", "Al", "Al", "Al", "Al", "Al", "Al", "Al", "Al", "Al", "Al", "Al", "Al", "Al", "Al", "Al", "Al", "Al", "Al", "Al", "Al", "Al", "Al", "Al", "Al", "Al", "Al", "Al", "Al", "Al", "Al"], "cartesian_positions_angstrom": [[-2.738, 3.438, -16.266], [-0.057, 4.68, -16.188], [-11.696, 2.041, -16.173], [-9.142, 3.21, -16.161], [-10.357, 5.755, -16.162], [-4.031, 5.875, -16.241], [-5.217, 2.154, -16.149], [-1.356, 1.105, -16.145], [-6.516, 4.609, -16.095], [-7.763, 0.887, -16.043], [-8.58, 4.924, -14.263], [-4.476, 4.087, -14.221], [-6.951, 2.692, -14.138], [-2.177, 5.532, -14.276], [-10.657, 3.066, -13.907], [-1.85, 2.653, -13.912], [-12.888, 4.304, -13.681], [-4.438, 5.918, -12.121], [-6.471, 1.594, -11.953], [-2.226, 1.433, -11.834], [-10.715, 1.611, -11.898], [-8.594, 6.096, -11.87], [-12.875, 0.097, -11.738], [-4.324, 4.636, -9.758], [-6.448, 3.07, -9.748], [-2.187, 3.086, -9.725], [0.013, 4.579, -9.662], [-8.612, 4.602, -9.692], [-10.764, 3.085, -9.701], [-2.16, 1.544, -7.558], [-6.467, 1.545, -7.57], [-10.788, 1.532, -7.553], [-4.316, 6.114, -7.571], [-0.001, 6.13, -7.537], [-8.62, 0.017, -7.55], [-10.797, 3.054, -5.399], [0.0, 4.581, -5.399], [-6.478, 3.054, -5.399], [-8.638, 4.581, -5.399], [-2.16, 3.054, -5.399], [-4.319, 4.581, -5.399], [-8.638, 0.0, -3.239], [-10.797, 1.527, -3.239], [-4.319, 0.0, -3.239], [-6.478, 1.527, -3.239], [0.0, 0.0, -3.239], [-2.16, 1.527, -3.239], [-6.478, 3.054, -1.08], [-8.638, 4.581, -1.08], [-2.16, 3.054, -1.08], [-4.319, 4.581, -1.08], [-10.797, 3.054, -1.08], [0.0, 4.581, -1.08], [-4.319, 0.0, 1.08], [-6.478, 1.527, 1.08], [0.0, 0.0, 1.08], [-2.16, 1.527, 1.08], [-8.638, 0.0, 1.08], [-10.797, 1.527, 1.08], [-2.16, 3.054, 3.239], [-4.319, 4.581, 3.239], [-10.797, 3.054, 3.239], [0.0, 4.581, 3.239], [-6.478, 3.054, 3.239], [-8.638, 4.581, 3.239], [0.0, 0.0, 5.399], [-2.16, 1.527, 5.399], [-8.638, 0.0, 5.399], [-10.797, 1.527, 5.399], [-4.319, 0.0, 5.399], [-6.478, 1.527, 5.399], [-2.19, 3.072, 7.538], [-10.792, 3.047, 7.56], [-6.482, 3.042, 7.574], [-0.003, 4.569, 7.53], [-8.642, 4.583, 7.561], [-4.342, 4.597, 7.567], [-12.965, 0.064, 9.628], [-8.65, 0.017, 9.717], [-2.206, 1.518, 9.68], [-4.366, 6.081, 9.77], [-6.501, 1.544, 9.77], [-10.799, 1.586, 9.777], [-2.228, 2.961, 11.642], [-0.069, 4.342, 11.628], [-10.782, 3.058, 11.775], [-4.35, 4.276, 11.74], [-8.595, 4.41, 11.817], [-6.46, 2.874, 11.847], [-0.204, -0.034, 13.45], [-2.196, 1.416, 13.589], [-11.055, 1.39, 13.749], [-8.655, 2.53, 13.769], [-8.536, 5.89, 13.917], [-6.114, 1.258, 13.954], [-4.51, 5.005, 14.075], [-0.403, 3.343, 14.117], [-5.121, 3.018, 15.858], [-6.473, 5.392, 15.884], [-3.822, 0.684, 15.837], [-2.54, 4.272, 15.877], [-8.992, 4.14, 15.968], [-11.519, 2.867, 15.975], [-12.805, 5.371, 16.0], [-10.154, 0.512, 16.053], [-1.2, 1.699, 16.049], [-7.635, 1.731, 16.12], [-9.612, 2.356, 18.068], [-8.315, 5.984, 18.054], [-6.999, 3.578, 17.996], [-12.216, 1.127, 18.033], [-10.896, 4.797, 17.965], [-3.139, 2.397, 17.914], [-1.867, 6.012, 17.953], [-0.533, 3.599, 18.02], [-5.692, 1.124, 17.991], [-4.424, 4.835, 17.957], [-10.272, 0.526, 20.068], [-8.982, 4.188, 20.09], [-7.686, 1.744, 20.089], [-12.867, 5.418, 20.063], [-11.576, 2.984, 20.042], [-3.77, 0.534, 20.009], [-2.489, 4.189, 20.014], [-1.187, 1.761, 20.02], [-6.346, 5.433, 20.066], [-5.059, 2.975, 20.031], [-10.943, 4.805, 22.085], [-9.602, 2.348, 22.187], [-8.337, 5.99, 22.112], [-0.561, 3.616, 22.098], [-12.181, 1.19, 22.114], [-4.431, 4.845, 22.107], [-3.164, 2.38, 22.07], [-1.794, 6.046, 22.063], [-7.017, 3.572, 22.107], [-5.693, 1.145, 22.152]]}}, {"contact_face": "(311)", "contact_strains_percent": [5.9, -5.8], "area_angstrom2": 79.1, "formula": "Al67As38In30", "electron_barrier_eV": -0.46, "hole_barrier_eV": 0.71, "interface_energy_J_per_m2": 0.47, "k_mesh": [4, 2, 1], "largest_force_eV_per_angstrom": 0.056, "relaxation_settled": true, "thickest_mixed_layer_angstrom": 2.1, "contact_atoms": 67, "contact_atoms_over_3.6_angstrom_from_the_semiconductors": 47, "structure_from_the_learned_potential": {"lattice_angstrom": [[0.0, 6.108, 0.0], [-12.957, 0.0, 0.0], [3.043, -1.497, 39.543]], "species": ["Al", "Al", "Al", "Al", "Al", "Al", "Al", "Al", "Al", "Al", "Al", "Al", "Al", "Al", "As", "Al", "As", "As", "Al", "As", "Al", "As", "Al", "As", "In", "As", "In", "In", "As", "As", "In", "As", "In", "As", "In", "In", "As", "In", "As", "In", "As", "In", "As", "In", "As", "In", "As", "In", "As", "In", "As", "In", "As", "In", "As", "In", "As", "In", "As", "In", "As", "In", "As", "In", "As", "In", "As", "In", "As", "In", "As", "As", "In", "In", "As", "As", "In", "In", "In", "As", "As", "In", "As", "As", "Al", "As", "Al", "As", "Al", "Al", "Al", "Al", "Al", "Al", "Al", "Al", "Al", "Al", "Al", "Al", "Al", "Al", "Al", "Al", "Al", "Al", "Al", "Al", "Al", "Al", "Al", "Al", "Al", "Al", "Al", "Al", "Al", "Al", "Al", "Al", "Al", "Al", "Al", "Al", "Al", "Al", "Al", "Al", "Al", "Al", "Al", "Al", "Al", "Al", "Al"], "cartesian_positions_angstrom": [[-0.838, 3.772, -16.543], [-11.561, 1.824, -16.507], [-9.442, 5.957, -16.447], [-7.184, 3.959, -16.408], [-5.155, 1.946, -16.398], [-3.25, 5.346, -15.75], [-2.561, 1.818, -15.735], [-11.143, 4.253, -15.315], [-6.994, 0.382, -15.255], [-9.098, 2.255, -15.255], [-0.453, 0.089, -15.269], [-8.575, 4.606, -14.102], [-6.239, 2.875, -13.981], [-11.837, 2.053, -13.861], [-4.192, 4.436, -13.602], [-2.128, 3.006, -13.497], [-0.022, 4.394, -13.414], [-6.421, 1.376, -11.924], [-8.574, 6.048, -11.904], [-10.806, 1.24, -11.774], [-4.287, 6.073, -11.742], [-2.108, 1.288, -11.704], [-12.924, 6.011, -11.512], [-8.607, 4.627, -9.858], [-6.465, 3.035, -9.788], [-4.324, 4.617, -9.754], [-10.765, 3.06, -9.752], [-2.192, 3.025, -9.654], [-0.006, 4.535, -9.604], [-6.486, 1.543, -7.597], [-8.62, 6.079, -7.585], [-10.76, 1.534, -7.585], [-4.347, 6.1, -7.543], [-2.175, 1.499, -7.521], [-12.936, 0.036, -7.498], [-10.797, 3.054, -5.399], [0.0, 4.581, -5.399], [-6.478, 3.054, -5.399], [-8.638, 4.581, -5.399], [-2.16, 3.054, -5.399], [-4.319, 4.581, -5.399], [-8.638, 0.0, -3.239], [-10.797, 1.527, -3.239], [-4.319, 0.0, -3.239], [-6.478, 1.527, -3.239], [0.0, 0.0, -3.239], [-2.16, 1.527, -3.239], [-6.478, 3.054, -1.08], [-8.638, 4.581, -1.08], [-2.16, 3.054, -1.08], [-4.319, 4.581, -1.08], [-10.797, 3.054, -1.08], [0.0, 4.581, -1.08], [-4.319, 0.0, 1.08], [-6.478, 1.527, 1.08], [0.0, 0.0, 1.08], [-2.16, 1.527, 1.08], [-8.638, 0.0, 1.08], [-10.797, 1.527, 1.08], [-2.16, 3.054, 3.239], [-4.319, 4.581, 3.239], [-10.797, 3.054, 3.239], [0.0, 4.581, 3.239], [-6.478, 3.054, 3.239], [-8.638, 4.581, 3.239], [0.0, 0.0, 5.399], [-2.16, 1.527, 5.399], [-8.638, 0.0, 5.399], [-10.797, 1.527, 5.399], [-4.319, 0.0, 5.399], [-6.478, 1.527, 5.399], [-12.926, 4.524, 7.523], [-6.497, 3.072, 7.527], [-2.164, 3.062, 7.549], [-4.323, 4.593, 7.561], [-8.652, 4.591, 7.582], [-10.762, 3.008, 7.582], [-12.93, 6.083, 9.62], [-4.358, 0.086, 9.668], [-6.566, 1.562, 9.711], [-2.13, 1.525, 9.746], [-8.696, 6.082, 9.763], [-10.802, 1.566, 9.843], [-4.534, 4.312, 11.552], [-6.676, 3.089, 11.643], [-12.703, 4.375, 11.781], [-1.319, 2.389, 11.909], [-8.715, 4.485, 11.929], [-10.674, 2.931, 11.935], [-0.152, 0.402, 13.128], [-3.043, 3.54, 13.472], [-5.083, 5.585, 13.534], [-7.061, 1.33, 13.541], [-8.929, 5.626, 14.248], [-10.969, 1.652, 14.315], [-0.37, 3.842, 14.346], [-2.459, 5.939, 14.594], [-6.761, 3.718, 14.66], [-4.57, 1.765, 14.732], [-10.73, 4.097, 15.596], [-8.593, 2.031, 15.709], [-2.004, 2.16, 15.825], [-12.798, 0.044, 15.732], [-4.28, 4.243, 15.843], [-6.443, 0.076, 15.881], [-6.03, 2.551, 17.047], [-8.237, 4.5, 16.896], [-10.346, 0.414, 16.902], [-12.472, 2.472, 16.878], [-1.737, 4.615, 16.969], [-3.863, 0.52, 17.07], [-5.642, 4.959, 18.285], [-7.83, 0.842, 18.152], [-9.98, 2.851, 18.138], [-12.125, 4.865, 18.111], [-1.324, 0.867, 18.24], [-3.491, 2.947, 18.221], [-5.301, 1.289, 19.441], [-7.453, 3.272, 19.39], [-9.577, 5.261, 19.334], [-11.75, 1.168, 19.314], [-0.96, 3.29, 19.388], [-3.094, 5.311, 19.498], [-4.896, 3.686, 20.719], [-7.103, 5.669, 20.629], [-9.222, 1.593, 20.595], [-11.359, 3.556, 20.537], [-0.548, 5.663, 20.664], [-2.757, 1.66, 20.643], [-4.583, 6.152, 21.846], [-6.688, 1.996, 21.83], [-8.912, 3.982, 21.895], [-10.957, 5.962, 21.685], [-0.283, 2.054, 21.78], [-2.338, 4.082, 21.969]]}, "structure_relaxed_in_r2scan": {"lattice_angstrom": [[0.0, 6.108, 0.0], [-12.957, 0.0, 0.0], [3.064, -1.552, 39.632]], "species": ["Al", "Al", "Al", "Al", "Al", "Al", "Al", "Al", "Al", "Al", "Al", "Al", "Al", "Al", "As", "Al", "As", "As", "Al", "As", "Al", "As", "Al", "As", "In", "As", "In", "In", "As", "As", "In", "As", "In", "As", "In", "In", "As", "In", "As", "In", "As", "In", "As", "In", "As", "In", "As", "In", "As", "In", "As", "In", "As", "In", "As", "In", "As", "In", "As", "In", "As", "In", "As", "In", "As", "In", "As", "In", "As", "In", "As", "As", "In", "In", "As", "As", "In", "In", "In", "As", "As", "In", "As", "As", "Al", "As", "Al", "As", "Al", "Al", "Al", "Al", "Al", "Al", "Al", "Al", "Al", "Al", "Al", "Al", "Al", "Al", "Al", "Al", "Al", "Al", "Al", "Al", "Al", "Al", "Al", "Al", "Al", "Al", "Al", "Al", "Al", "Al", "Al", "Al", "Al", "Al", "Al", "Al", "Al", "Al", "Al", "Al", "Al", "Al", "Al", "Al", "Al", "Al", "Al"], "cartesian_positions_angstrom": [[-0.858, 3.792, -16.572], [-11.555, 1.843, -16.503], [-9.455, 5.979, -16.46], [-7.206, 3.972, -16.405], [-5.167, 2.03, -16.436], [-3.198, 5.302, -15.725], [-2.584, 1.808, -15.774], [-11.154, 4.257, -15.318], [-6.985, 0.399, -15.293], [-9.101, 2.241, -15.222], [-0.453, 0.089, -15.239], [-8.579, 4.621, -14.119], [-6.291, 2.822, -13.983], [-11.81, 2.042, -13.856], [-4.219, 4.41, -13.61], [-2.133, 2.998, -13.516], [-0.004, 4.354, -13.389], [-6.418, 1.378, -11.886], [-8.566, 6.049, -11.907], [-10.814, 1.232, -11.752], [-4.289, 6.067, -11.759], [-2.114, 1.287, -11.706], [-12.934, 6.004, -11.526], [-8.605, 4.627, -9.851], [-6.462, 3.035, -9.791], [-4.321, 4.617, -9.753], [-10.767, 3.059, -9.776], [-2.196, 3.015, -9.673], [-0.015, 4.531, -9.604], [-6.486, 1.548, -7.581], [-8.623, 6.08, -7.6], [-10.761, 1.546, -7.58], [-4.344, 6.101, -7.56], [-2.173, 1.506, -7.515], [-12.932, 0.033, -7.518], [-10.797, 3.054, -5.399], [0.0, 4.581, -5.399], [-6.478, 3.054, -5.399], [-8.638, 4.581, -5.399], [-2.16, 3.054, -5.399], [-4.319, 4.581, -5.399], [-8.638, 0.0, -3.239], [-10.797, 1.527, -3.239], [-4.319, 0.0, -3.239], [-6.478, 1.527, -3.239], [0.0, 0.0, -3.239], [-2.16, 1.527, -3.239], [-6.478, 3.054, -1.08], [-8.638, 4.581, -1.08], [-2.16, 3.054, -1.08], [-4.319, 4.581, -1.08], [-10.797, 3.054, -1.08], [0.0, 4.581, -1.08], [-4.319, 0.0, 1.08], [-6.478, 1.527, 1.08], [0.0, 0.0, 1.08], [-2.16, 1.527, 1.08], [-8.638, 0.0, 1.08], [-10.797, 1.527, 1.08], [-2.16, 3.054, 3.239], [-4.319, 4.581, 3.239], [-10.797, 3.054, 3.239], [0.0, 4.581, 3.239], [-6.478, 3.054, 3.239], [-8.638, 4.581, 3.239], [0.0, 0.0, 5.399], [-2.16, 1.527, 5.399], [-8.638, 0.0, 5.399], [-10.797, 1.527, 5.399], [-4.319, 0.0, 5.399], [-6.478, 1.527, 5.399], [-12.924, 4.524, 7.504], [-6.486, 3.073, 7.539], [-2.167, 3.058, 7.568], [-4.322, 4.605, 7.559], [-8.647, 4.592, 7.56], [-10.758, 3.009, 7.597], [-12.921, 6.077, 9.613], [-4.355, 0.088, 9.691], [-6.564, 1.557, 9.695], [-2.12, 1.516, 9.735], [-8.697, 6.086, 9.746], [-10.799, 1.57, 9.838], [-4.536, 4.279, 11.527], [-6.688, 3.089, 11.628], [-12.678, 4.368, 11.737], [-1.31, 2.404, 11.899], [-8.71, 4.489, 11.867], [-10.657, 2.95, 11.935], [-0.154, 0.376, 13.098], [-3.03, 3.553, 13.444], [-5.02, 5.594, 13.504], [-7.027, 1.341, 13.52], [-8.918, 5.628, 14.189], [-10.966, 1.623, 14.304], [-0.42, 3.901, 14.348], [-2.465, 5.957, 14.546], [-6.742, 3.726, 14.638], [-4.564, 1.768, 14.71], [-10.76, 4.118, 15.518], [-8.604, 2.044, 15.65], [-1.999, 2.163, 15.82], [-12.825, 0.083, 15.722], [-4.259, 4.242, 15.83], [-6.468, 0.085, 15.836], [-6.02, 2.548, 17.061], [-8.277, 4.515, 16.86], [-10.347, 0.422, 16.887], [-12.473, 2.482, 16.917], [-1.733, 4.622, 16.963], [-3.857, 0.524, 17.06], [-5.636, 4.94, 18.3], [-7.826, 0.832, 18.147], [-9.965, 2.829, 18.166], [-12.146, 4.881, 18.133], [-1.328, 0.854, 18.25], [-3.489, 2.962, 18.256], [-5.299, 1.276, 19.466], [-7.463, 3.264, 19.418], [-9.584, 5.269, 19.347], [-11.759, 1.157, 19.376], [-0.952, 3.297, 19.419], [-3.116, 5.335, 19.536], [-4.892, 3.676, 20.76], [-7.107, 5.662, 20.664], [-9.232, 1.577, 20.619], [-11.371, 3.555, 20.562], [-0.538, 5.638, 20.753], [-2.764, 1.67, 20.671], [-4.573, 6.128, 21.902], [-6.679, 1.974, 21.908], [-8.93, 3.973, 21.972], [-10.937, 5.94, 21.753], [-0.288, 2.047, 21.832], [-2.317, 4.064, 22.086]]}}, {"contact_face": "(110)", "contact_strains_percent": [2.0, 2.0], "area_angstrom2": 105.5, "formula": "Al78As51In46", "electron_barrier_eV": -0.36, "hole_barrier_eV": 0.61, "interface_energy_J_per_m2": 0.78, "k_mesh": [4, 2, 1], "largest_force_eV_per_angstrom": 0.056, "relaxation_settled": true, "thickest_mixed_layer_angstrom": 2.0, "contact_atoms": 78, "contact_atoms_over_3.6_angstrom_from_the_semiconductors": 52, "structure_from_the_learned_potential": {"lattice_angstrom": [[8.638, 0.0, 0.0], [0.0, 12.216, 0.0], [-1.824, 0.365, 39.196]], "species": ["Al", "Al", "Al", "Al", "Al", "Al", "Al", "Al", "Al", "Al", "Al", "Al", "Al", "Al", "Al", "Al", "Al", "Al", "Al", "Al", "Al", "Al", "Al", "Al", "Al", "As", "In", "In", "As", "As", "In", "As", "Al", "As", "As", "As", "As", "In", "In", "In", "In", "As", "As", "As", "In", "In", "In", "In", "As", "As", "In", "As", "In", "As", "In", "As", "In", "As", "In", "As", "In", "As", "In", "As", "In", "As", "In", "As", "In", "As", "In", "As", "In", "As", "In", "As", "In", "As", "In", "As", "In", "As", "In", "As", "In", "As", "In", "As", "In", "As", "In", "As", "In", "As", "In", "As", "In", "As", "As", "In", "In", "As", "As", "In", "As", "In", "In", "As", "In", "In", "As", "In", "As", "As", "As", "Al", "In", "As", "As", "In", "As", "In", "As", "As", "Al", "Al", "Al", "Al", "Al", "Al", "Al", "Al", "Al", "Al", "Al", "Al", "Al", "Al", "Al", "Al", "Al", "Al", "Al", "Al", "Al", "Al", "Al", "Al", "Al", "Al", "Al", "Al", "Al", "Al", "Al", "Al", "Al", "Al", "Al", "Al", "Al", "Al", "Al", "Al", "Al", "Al", "Al", "Al", "Al", "Al", "Al", "Al", "Al", "Al", "Al"], "cartesian_positions_angstrom": [[0.416, 10.448, -16.849], [4.219, 11.828, -16.79], [3.284, 2.297, -16.775], [1.421, 7.723, -16.813], [2.346, 4.989, -16.747], [5.258, 9.076, -16.735], [6.212, 6.347, -16.764], [7.097, 3.664, -16.696], [7.999, 0.957, -16.627], [1.76, 0.383, -15.447], [5.57, 1.566, -15.311], [7.725, 8.415, -15.35], [3.837, 7.03, -15.315], [6.649, 11.122, -15.339], [4.735, 4.24, -15.258], [0.748, 3.032, -15.251], [2.881, 9.952, -15.289], [8.711, 5.79, -15.261], [0.427, 10.538, -14.159], [1.525, 8.034, -14.044], [6.316, 6.04, -14.036], [2.397, 5.018, -14.01], [3.071, 2.384, -14.009], [5.452, 8.714, -13.911], [7.069, 3.411, -13.825], [4.648, 11.05, -13.792], [8.556, 5.744, -12.054], [0.122, 0.004, -12.035], [6.578, 1.626, -11.989], [6.201, 7.46, -11.875], [3.951, 5.908, -11.819], [2.444, 1.441, -11.809], [4.534, 0.135, -11.685], [1.884, 7.583, -11.672], [4.369, 10.763, -9.8], [8.596, 10.788, -9.776], [0.023, 4.506, -9.703], [6.491, 9.181, -9.702], [6.525, 2.994, -9.697], [2.119, 9.307, -9.689], [2.196, 3.004, -9.656], [4.344, 4.498, -9.643], [2.189, 7.676, -7.595], [6.508, 7.624, -7.581], [0.046, 6.109, -7.567], [4.331, 6.122, -7.541], [4.312, 12.197, -7.543], [8.599, 12.212, -7.532], [6.454, 1.509, -7.542], [2.139, 1.474, -7.53], [2.16, 3.054, -5.399], [0.0, 10.689, -5.399], [2.16, 9.162, -5.399], [0.0, 4.581, -5.399], [6.478, 3.054, -5.399], [4.319, 10.689, -5.399], [6.478, 9.162, -5.399], [4.319, 4.581, -5.399], [4.319, 6.108, -3.239], [2.16, 1.527, -3.239], [4.319, 12.216, -3.239], [2.16, 7.635, -3.239], [0.0, 6.108, -3.239], [6.478, 1.527, -3.239], [0.0, 12.216, -3.239], [6.478, 7.635, -3.239], [6.478, 9.162, -1.08], [4.319, 4.581, -1.08], [6.478, 3.054, -1.08], [4.319, 10.689, -1.08], [2.16, 9.162, -1.08], [0.0, 4.581, -1.08], [2.16, 3.054, -1.08], [0.0, 10.689, -1.08], [0.0, 0.0, 1.08], [6.478, 7.635, 1.08], [0.0, 6.108, 1.08], [6.478, 1.527, 1.08], [4.319, 0.0, 1.08], [2.16, 7.635, 1.08], [4.319, 6.108, 1.08], [2.16, 1.527, 1.08], [2.16, 3.054, 3.239], [0.0, 10.689, 3.239], [2.16, 9.162, 3.239], [0.0, 4.581, 3.239], [6.478, 3.054, 3.239], [4.319, 10.689, 3.239], [6.478, 9.162, 3.239], [4.319, 4.581, 3.239], [4.319, 6.108, 5.399], [2.16, 1.527, 5.399], [4.319, 0.0, 5.399], [2.16, 7.635, 5.399], [0.0, 6.108, 5.399], [6.478, 1.527, 5.399], [0.0, 0.0, 5.399], [6.478, 7.635, 5.399], [4.321, 10.638, 7.49], [2.138, 9.166, 7.518], [2.156, 3.08, 7.534], [8.618, 4.584, 7.566], [8.631, 10.692, 7.577], [6.469, 3.039, 7.571], [4.324, 4.596, 7.583], [6.487, 9.147, 7.584], [4.354, 12.176, 9.593], [2.202, 1.488, 9.671], [8.583, 6.159, 9.682], [8.633, 12.233, 9.717], [2.126, 7.664, 9.683], [4.331, 6.127, 9.74], [6.472, 1.511, 9.766], [6.466, 7.704, 9.857], [4.169, 10.401, 11.594], [2.04, 9.119, 11.65], [2.232, 3.091, 11.739], [8.614, 4.536, 11.76], [4.43, 4.598, 11.932], [6.512, 2.942, 12.019], [0.179, 10.752, 11.966], [6.093, 8.65, 12.388], [3.959, 12.131, 13.29], [2.198, 7.299, 13.317], [1.507, -0.138, 13.646], [4.405, 6.217, 13.854], [0.568, 5.415, 13.977], [7.359, 10.888, 14.103], [6.148, 1.21, 14.108], [1.426, 2.586, 14.312], [6.787, 6.03, 15.32], [5.815, 8.718, 15.304], [4.822, 11.333, 15.506], [7.682, 3.368, 15.485], [2.858, 4.638, 15.528], [3.848, 2.016, 15.576], [-0.088, 0.709, 15.585], [0.939, 10.223, 15.634], [1.881, 7.656, 15.68], [4.335, 6.73, 16.769], [8.07, 8.093, 16.756], [5.313, 4.048, 16.772], [0.522, 5.446, 16.836], [3.445, 9.468, 16.871], [2.424, -0.02, 16.848], [6.203, 1.302, 16.87], [7.189, 10.785, 16.899], [1.426, 2.674, 16.995], [2.908, 4.731, 18.273], [7.671, 3.355, 18.27], [3.861, 2.013, 18.311], [1.956, 7.419, 18.37], [6.732, 6.063, 18.189], [0.97, 10.127, 18.323], [5.763, 8.771, 18.246], [-0.01, 0.641, 18.297], [4.813, 11.522, 18.311], [0.486, 5.384, 19.642], [5.295, 4.046, 19.637], [1.444, 2.705, 19.7], [8.168, 8.083, 19.599], [4.358, 6.737, 19.628], [7.208, 10.811, 19.642], [3.392, 9.468, 19.68], [6.26, 1.342, 19.714], [2.399, -0.032, 19.643], [6.761, 6.069, 21.068], [2.904, 4.722, 21.091], [7.659, 3.377, 21.121], [5.789, 8.766, 21.047], [1.968, 7.418, 21.12], [4.809, 11.505, 21.083], [0.997, 10.137, 21.098], [3.854, 2.026, 21.071], [-0.006, 0.666, 21.042]]}, "structure_relaxed_in_r2scan": {"lattice_angstrom": [[8.638, 0.0, 0.0], [0.0, 12.216, 0.0], [-1.818, 0.341, 39.193]], "species": ["Al", "Al", "Al", "Al", "Al", "Al", "Al", "Al", "Al", "Al", "Al", "Al", "Al", "Al", "Al", "Al", "Al", "Al", "Al", "Al", "Al", "Al", "Al", "Al", "Al", "As", "In", "In", "As", "As", "In", "As", "Al", "As", "As", "As", "As", "In", "In", "In", "In", "As", "As", "As", "In", "In", "In", "In", "As", "As", "In", "As", "In", "As", "In", "As", "In", "As", "In", "As", "In", "As", "In", "As", "In", "As", "In", "As", "In", "As", "In", "As", "In", "As", "In", "As", "In", "As", "In", "As", "In", "As", "In", "As", "In", "As", "In", "As", "In", "As", "In", "As", "In", "As", "In", "As", "In", "As", "As", "In", "In", "As", "As", "In", "As", "In", "In", "As", "In", "In", "As", "In", "As", "As", "As", "Al", "In", "As", "As", "In", "As", "In", "As", "As", "Al", "Al", "Al", "Al", "Al", "Al", "Al", "Al", "Al", "Al", "Al", "Al", "Al", "Al", "Al", "Al", "Al", "Al", "Al", "Al", "Al", "Al", "Al", "Al", "Al", "Al", "Al", "Al", "Al", "Al", "Al", "Al", "Al", "Al", "Al", "Al", "Al", "Al", "Al", "Al", "Al", "Al", "Al", "Al", "Al", "Al", "Al", "Al", "Al", "Al", "Al"], "cartesian_positions_angstrom": [[0.369, 10.489, -16.833], [4.187, 11.874, -16.802], [3.257, 2.339, -16.786], [1.403, 7.764, -16.813], [2.35, 5.017, -16.787], [5.267, 9.088, -16.749], [6.212, 6.349, -16.777], [7.083, 3.681, -16.7], [8.02, 0.962, -16.679], [1.767, 0.352, -15.459], [5.598, 1.653, -15.405], [7.704, 8.4, -15.38], [3.859, 7.065, -15.333], [6.594, 11.188, -15.329], [4.729, 4.274, -15.306], [0.748, 3.015, -15.312], [2.904, 9.932, -15.278], [8.684, 5.774, -15.292], [0.404, 10.507, -14.15], [1.506, 8.004, -14.053], [6.316, 6.068, -14.024], [2.39, 5.027, -14.059], [3.06, 2.406, -14.029], [5.509, 8.67, -13.84], [7.07, 3.434, -13.811], [4.657, 10.928, -13.716], [8.52, 5.681, -12.058], [0.128, -0.017, -12.039], [6.585, 1.618, -11.99], [6.213, 7.463, -11.786], [3.961, 5.922, -11.874], [2.455, 1.433, -11.835], [4.543, 0.129, -11.694], [1.846, 7.559, -11.682], [4.375, 10.77, -9.79], [8.603, 10.797, -9.756], [0.022, 4.494, -9.681], [6.5, 9.182, -9.694], [6.52, 2.98, -9.707], [2.124, 9.306, -9.724], [2.21, 3.004, -9.682], [4.348, 4.513, -9.671], [2.193, 7.687, -7.597], [6.509, 7.627, -7.559], [0.051, 6.116, -7.577], [4.331, 6.117, -7.568], [4.311, 12.195, -7.556], [8.603, 12.222, -7.539], [6.449, 1.51, -7.526], [2.145, 1.486, -7.532], [2.16, 3.054, -5.399], [0.0, 10.689, -5.399], [2.16, 9.162, -5.399], [0.0, 4.581, -5.399], [6.478, 3.054, -5.399], [4.319, 10.689, -5.399], [6.478, 9.162, -5.399], [4.319, 4.581, -5.399], [4.319, 6.108, -3.239], [2.16, 1.527, -3.239], [4.319, 12.216, -3.239], [2.16, 7.635, -3.239], [0.0, 6.108, -3.239], [6.478, 1.527, -3.239], [0.0, 12.216, -3.239], [6.478, 7.635, -3.239], [6.478, 9.162, -1.08], [4.319, 4.581, -1.08], [6.478, 3.054, -1.08], [4.319, 10.689, -1.08], [2.16, 9.162, -1.08], [0.0, 4.581, -1.08], [2.16, 3.054, -1.08], [0.0, 10.689, -1.08], [0.0, 0.0, 1.08], [6.478, 7.635, 1.08], [0.0, 6.108, 1.08], [6.478, 1.527, 1.08], [4.319, 0.0, 1.08], [2.16, 7.635, 1.08], [4.319, 6.108, 1.08], [2.16, 1.527, 1.08], [2.16, 3.054, 3.239], [0.0, 10.689, 3.239], [2.16, 9.162, 3.239], [0.0, 4.581, 3.239], [6.478, 3.054, 3.239], [4.319, 10.689, 3.239], [6.478, 9.162, 3.239], [4.319, 4.581, 3.239], [4.319, 6.108, 5.399], [2.16, 1.527, 5.399], [4.319, 0.0, 5.399], [2.16, 7.635, 5.399], [0.0, 6.108, 5.399], [6.478, 1.527, 5.399], [0.0, 0.0, 5.399], [6.478, 7.635, 5.399], [4.319, 10.641, 7.484], [2.139, 9.16, 7.538], [2.163, 3.077, 7.555], [8.622, 4.588, 7.568], [8.627, 10.688, 7.563], [6.474, 3.037, 7.584], [4.327, 4.595, 7.573], [6.48, 9.137, 7.606], [4.347, 12.15, 9.622], [2.198, 1.484, 9.675], [8.57, 6.167, 9.703], [8.633, 12.223, 9.722], [2.137, 7.65, 9.682], [4.351, 6.112, 9.753], [6.466, 1.503, 9.758], [6.458, 7.725, 9.877], [4.196, 10.386, 11.62], [2.055, 9.127, 11.642], [2.223, 3.072, 11.777], [8.607, 4.548, 11.774], [4.419, 4.571, 11.935], [6.518, 2.924, 12.035], [0.209, 10.75, 11.958], [5.984, 8.514, 12.488], [3.944, 12.15, 13.298], [2.159, 7.31, 13.305], [1.486, -0.071, 13.583], [4.389, 6.254, 13.794], [0.537, 5.444, 13.994], [7.373, 10.814, 14.081], [6.223, 1.165, 14.111], [1.404, 2.583, 14.332], [6.763, 6.049, 15.399], [5.84, 8.787, 15.39], [4.827, 11.383, 15.506], [7.678, 3.342, 15.493], [2.864, 4.66, 15.524], [3.859, 2.009, 15.602], [-0.044, 0.663, 15.591], [0.959, 10.234, 15.638], [1.88, 7.665, 15.651], [4.335, 6.742, 16.753], [8.118, 8.124, 16.832], [5.304, 4.029, 16.822], [0.517, 5.462, 16.827], [3.442, 9.492, 16.866], [2.426, -0.018, 16.881], [6.217, 1.296, 16.865], [7.197, 10.808, 16.916], [1.437, 2.657, 17.012], [2.912, 4.751, 18.271], [7.691, 3.366, 18.271], [3.853, 1.993, 18.31], [1.944, 7.45, 18.336], [6.748, 6.073, 18.218], [0.965, 10.14, 18.347], [5.754, 8.775, 18.255], [-0.007, 0.645, 18.307], [4.806, 11.519, 18.325], [0.493, 5.399, 19.624], [5.282, 4.032, 19.632], [1.448, 2.698, 19.702], [8.164, 8.1, 19.632], [4.35, 6.747, 19.625], [7.196, 10.806, 19.642], [3.393, 9.471, 19.68], [6.264, 1.33, 19.695], [2.398, -0.021, 19.654], [6.751, 6.075, 21.052], [2.905, 4.693, 21.067], [7.653, 3.375, 21.097], [5.78, 8.771, 21.02], [1.966, 7.412, 21.084], [4.783, 11.51, 21.091], [1.001, 10.149, 21.121], [3.843, 2.029, 21.051], [-0.019, 0.671, 21.03]]}}], "notes_on_the_results": {"notes": ["in cells 1, 2, 3 and 4 the two interfaces together are rich in the semiconductor's anions, as the search could choose among a face's endings and add atoms; a real contact with fewer to draw on could have another barrier", "at electron barriers under 0.11 eV the Fermi level is inside r²SCAN's own conduction band, whose electrons may hold the barrier up", "in 3 of its 4 cells the two crystals have mixed, so the interface isn't abrupt: the barrier there is that of the mixed layer found, and not of the contact's own crystal and face, and the interface energy includes the heat of that reaction, as far as this thin cell and short search let it go", "the search could add or remove atoms at the chemical potentials given, as if from a reservoir, and the interface energy includes what that gained; had the two crystals been their only source, with pure elements left over, the same cells would give 0.87 J/m², or less if those elements reacted in turn"]}, "run_times": ["structure search with the learned potential PET-MAD, 8 runs (131 to 182 atoms): 403 to 1,150 s each on 16 vCPUs (AMD EPYC, Intel Xeon).", "r²SCAN relaxation in our DFT code, 4 runs (134 to 175 atoms): 84 to 561 s each on 16 vCPUs (AMD EPYC, Intel Xeon).", "r²SCAN single point in our DFT code (134 atoms): 1,222 s on 16 vCPUs (Intel Xeon).", "r²SCAN single point in our DFT code, 3 runs (135 to 175 atoms): 92 to 154 s each on 16 vCPUs (AMD EPYC)."]}